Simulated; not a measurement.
{"formula": "Sr2Pb2CuFeO6", "space_group": "Pnc2", "property": "electric field gradients and quadrupole couplings", "method": {"name": "r²SCAN+U (U = 2.5 eV on Fe)", "program": "dft", "known_error": "In our tests on 74 crystals, none a known magnet or with a U, 83 quadrupole couplings lay typically 10% from the measured ones, but small ones can be far off, and in four salts with nearly degenerate d orbitals Fe's Mössbauer splittings were mostly 1.6 to 3 times too large."}, "notes": ["The gradients are for atoms at rest. Vzz is the tensor's principal value of largest size. A coupling is the size of eQVzz/h, for the isotope's tabulated quadrupole moment Q (Stone, IAEA, INDC(NDS)-0833, 2021). A site's number counts its element's sites in the structure's order.", "Spin–orbit coupling is left out, which can move the gradients at and beside Pb. In our tests it moved some heavy elements' by next to nothing, and Bi's in Bi₂Se₃ by over half.", "We haven't compared a gradient at Pb with measurement, so the known error doesn't cover it.", "The gradients are those of the magnetic state, whose order, uneven filling of the orbitals or slight distortion can give a site a gradient or an asymmetry that the structure's symmetry forbids. Where it makes a site's atoms differ, the largest is given. An NQR line leaves out the hyperfine field of that order, which would split it.", "The remaining notes are on the crystal's structure and ground state.", "r²SCAN binds monovalent Cu in oxides too weakly against divalent Cu and the metal, by about 0.1 eV for each Cu atom in our test against measurement. So it makes Cu₂O unstable against CuO and Cu, though the real one is stable.", "In our tests on oxides, the gap in r²SCAN with a U missed measured ones by 0.5 eV on average, and was about as often too wide as too narrow.", "With spin–orbit coupling a gap in r²SCAN+U is usually too narrow, so it needn't be nearer the real one than the gap without.", "r²SCAN+U can choose the wrong magnetic order, or give one to a crystal that really has none."], "caution": "The crystal's structure or ground state is in some doubt; see the notes after the results.", "structure": {"cell": {"a": 12.217, "b": 5.567, "c": 5.482}, "sites": [["Sr", "4c", 0.3577, -0.0005, 0], ["Pb", "4c", 0.1461, 0.0118, 0.4881], ["Cu", "2a", 0, 0, 0.0276], ["Fe", "2b", 0.5, 0, 0.4991], ["O", "4c", 0.1463, 0.0785, 0.0463], ["O", "4c", 0.3226, -0.0085, 0.4992], ["O", "4c", 0.4981, 0.2499, 0.2489]], "relaxed_in": "r²SCAN+U (U = 2.5 eV on Fe)", "starting_structure": "a measured one from the Crystallography Open Database"}, "values": {"sites": {"Sr": {"Vzz_1e21_V_per_m2": -1.64, "asymmetry": 0.36, "isotope": "87Sr", "quadrupole_coupling_size_MHz": 12.1, "highest_NQR_line_MHz": 2.0}, "Pb": {"Vzz_1e21_V_per_m2": -43.3, "asymmetry": 0.59}, "Cu": {"Vzz_1e21_V_per_m2": -10.8, "asymmetry": 0.13, "Vzz_axis": "towards a neighbouring O", "isotope": "63Cu", "quadrupole_coupling_size_MHz": 57.2, "highest_NQR_line_MHz": 28.7}, "Fe": {"Vzz_1e21_V_per_m2": 10.4, "asymmetry": 0.07}, "O1": {"Vzz_1e21_V_per_m2": -2.58, "asymmetry": 0.74, "isotope": "17O", "quadrupole_coupling_size_MHz": 1.6, "highest_NQR_line_MHz": 0.441}, "O2": {"Vzz_1e21_V_per_m2": 6.92, "asymmetry": 0.05, "isotope": "17O", "quadrupole_coupling_size_MHz": 4.28, "highest_NQR_line_MHz": 1.28}, "O3": {"Vzz_1e21_V_per_m2": 4.71, "asymmetry": 0.44, "isotope": "17O", "quadrupole_coupling_size_MHz": 2.92, "highest_NQR_line_MHz": 0.845}}}, "ground_state": {"method": "r²SCAN+U", "program": "dft", "energy_above_hull_meV_per_atom": 5, "magnetic_order": "antiferromagnetic"}, "notes_on_the_results": {"notes": ["Among the atoms of Cu, Vzz lies along 2 different directions.", "By Löwdin's projections, Cu's d orbitals hold 9.63 electrons, and dxy + dx²−y² − (dxz + dyz)/2 − dz² is +0.30, with z along the axis of Vzz. These counts move charge from anions to cations, so they compare only between sites with like neighbours, and to about 0.03 electron. A positive imbalance makes Vzz more positive, but uneven p orbitals, which aren't counted, often outweigh it.", "The remaining notes are on the crystal's structure and ground state.", "The ground state's band edges weren't searched for again with spin–orbit coupling, so its gap with that may be too wide."]}, "run_times": {"this_property": ["r²SCAN+U single point with electric field gradients (48 atoms, 50 k-points, spin-polarised): 2.1 min on 16 vCPUs (AMD EPYC).", "r²SCAN+U single point (48 atoms, 50 k-points, spin-polarised): 2.9 min on 16 vCPUs (AMD EPYC).", "Together these used 79 vCPU-minutes."]}}